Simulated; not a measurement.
{"formula": "Li4Pa3PuSe8", "space_group": "R-3m", "property": "relaxed structure and formation energy", "method": {"name": "r²SCAN", "program": "dft", "known_error": "On compounds of Pa to Cm in our tests, with or without rVV10, it missed over 50 measured formation enthalpies by 0.07 to 0.08 eV per atom and 147 volumes by 2.2% on average."}, "notes": ["A learned potential took the relaxation's first steps, and DFT finished it. No distortion of lower symmetry was looked for, except any that an order of spins or orbitals brings, so the crystal may be unstable against one.", "The values with spin–orbit coupling rest on a further run, with no atom moved and the spins started along c. All the others leave it out. With Pa to Cm we haven't tested the coupling's effect on the formation energy against measurement, and it can differ much between functionals and between programs.", "The hull is built from a list of measured and predicted phases of these elements, in the same method. Most of those were relaxed by a learned potential and then loosely by DFT, which in a few left the potential's cell as it was.", "In our tests the cohesive energies of Th to Cm missed by up to 1 eV per atom.", "The density takes Pu's mass number as 244.", "A label such as Li1 counts that element's sites, in the structure's order.", "Our list of phases has no other structure of this formula, so none was compared.", "Few compounds of Pa have been made, so a missing competing phase is likelier than usual.", "A partly filled 5f shell has several states in r²SCAN, and a calculation can end in one that is up to 0.1 eV per atom above the lowest, with another gap and another ranking of the magnetic orders.", "The moments on protactinium and plutonium are the spins alone, without the orbital moment, which opposes the spin and is usually as large or larger. The real moments on protactinium and plutonium, and their order, may be quite different, or they may vanish. With five 5f electrons plutonium's real moment is about 1 μB at most, and with six it is zero, so a larger spin here doesn't mean a larger real moment.", "Protactinium and plutonium have no stable isotopes, so this crystal is radioactive.", "r²SCAN can choose the wrong magnetic order, or give one to a crystal that really has none."], "values": {"formation_energy_eV_per_atom": -1.57, "energy_above_hull_meV_per_atom": 29, "cohesive_energy_eV_per_atom": 4.63, "band_gap_eV": 0.08, "density_g_per_cm3": 7.03, "volume_Å3_per_atom": 23.56, "magnetic_order": "antiferromagnetic", "kind_of_order_is_decided_in_this_method": true, "net_moment_μB_per_formula_unit": 0.0, "formation_energy_with_spin_orbit_eV_per_atom": -1.556, "band_gap_with_spin_orbit_eV": 0.0, "dimensions_of_bonding": 3, "is_polar": false, "nearest_neighbours_Å": {"Li–Se": 2.79, "Pa–Se": 2.9, "Pu–Se": 2.94}, "neighbours": {"Li1": "6 Se at 2.79 Å [LiSe₆ octahedron]", "Li2": "6 Se (2 at 2.81 and 4 at 2.83 Å) [LiSe₆ octahedron]", "Pa": "6 Se (4 at 2.90 and 2 at 2.92 Å) [PaSe₆ octahedron, angles 86 to 94°]", "Pu": "6 Se at 2.94 Å [PuSe₆ octahedron]", "Se1": "3 Li at 2.81 Å and 3 Pa at 2.92 Å", "Se2": "3 Li (1 at 2.79 and 2 at 2.83 Å), 2 Pa at 2.90 Å and 1 Pu at 2.94 Å"}, "lowest_mixture_of_other_formulas": [{"formula": "Pa2Se3", "space_group": "Pnma", "share_of_atoms": 0.417, "formation_energy_eV_per_atom": -1.596, "structure_is_by_analogy": true}, {"formula": "Li2Se", "space_group": "Fm-3m", "share_of_atoms": 0.312, "formation_energy_eV_per_atom": -1.429, "structure_is_from": "the Materials Project"}, {"formula": "Pu3Se4", "space_group": "I-43d", "share_of_atoms": 0.146, "formation_energy_eV_per_atom": -2.002, "structure_is_from": "the Materials Project"}, {"formula": "Li2PaSe3", "space_group": "Fddd", "share_of_atoms": 0.125, "formation_energy_eV_per_atom": -1.561, "structure_is_by_analogy": true}], "energy_above_that_mixture_meV_per_atom": 29}, "structure": {"cell": {"a": 8.058, "c": 20.109}, "sites": [["Li", "3a", 0, 0, 0], ["Li", "9e", 0.5, 0, 0], ["Pa", "9d", 0.5, 0, 0.5], ["Pu", "3b", 0, 0, 0.5], ["Se", "6c", 0, 0, 0.2549], ["Se", "18h", 0.1644, 0.8356, 0.0793]], "relaxed_in": "r²SCAN", "before_relaxation": {"source": "a calculated one from the Alexandria database", "space_group": "R-3m", "cell": {"a": 8.062, "c": 19.955}, "sites": [["Li", "3a", 0, 0, 0], ["Li", "9e", 0.5, 0, 0], ["Pa", "9d", 0.5, 0, 0.5], ["Pu", "3b", 0, 0, 0.5], ["Se", "6c", 0, 0, 0.255], ["Se", "18h", 0.1644, 0.8356, 0.0796]]}}, "notes_on_the_results": {"notes": ["Through its 6 Se, Li1 shares edges with 6 Li and 6 Pa, and corners with 6 Pu. Through its 6 Se, Li2 shares edges with 6 Li, 4 Pa and 2 Pu, and corners with 6 Pa. Through its 6 Se, Pa shares edges with 6 Li, 4 Pa and 2 Pu, and corners with 6 Li. Through its 6 Se, Pu shares edges with 6 Li and 6 Pa, and corners with 6 Li.", "The formation energy is relative to bcc Li, tetragonal Pa, distorted δ-Pu (not its usual form, antiferromagnetic in r²SCAN, unlike the real metal) and trigonal Se.", "Whether the band gap is direct is left open, since the calculated cell, of 32 atoms, is nearly 8 copies of a smaller one, whose bands it folds together. r²SCAN puts the filled 5f levels of protactinium and plutonium too high and the empty ones too low, so the real gap may be much wider than r²SCAN's.", "With spin–orbit coupling it has no gap, as the valence and conduction bands overlap by at least 0.04 eV."]}, "run_times": {"relaxation_and_ground_state": ["The learned potential PET-OMat, first guess at the structure, which DFT may not use (16 atoms): 7 s on 4 vCPUs (Intel Xeon).", "r²SCAN single point, 4 runs (16 atoms, 3×3×3 k-mesh, spin-polarised): from 64 s to 2.1 min (both of those: light settings) on 4 vCPUs (Intel Xeon), summing to 6.6 min.", "r²SCAN single point, 15 runs (spin-polarised): from 25 s (16 atoms, 108 k-points, light settings) to 16 min (32 atoms, 64 k-points, light settings) on 16 vCPUs (Intel Xeon), summing to 45 min.", "r²SCAN single point, 2 runs (32 atoms, spin-polarised): 10 min (256 k-points) and 17 min (338 k-points) on 32 vCPUs (Intel Xeon).", "r²SCAN relaxation, 3 runs (spin-polarised): from 2.1 min (16 atoms, 5×5×5 k-mesh, 6 steps) to 8.3 min (32 atoms, 64 k-points, 5 steps) on 16 vCPUs (Intel Xeon), summing to 17 min.", "r²SCAN relaxation (32 atoms, 64 k-points, spin-polarised, 5 steps): 9.8 min on 32 vCPUs (Intel Xeon).", "r²SCAN single point with band energies, 5 runs (32 atoms, spin-polarised): from 4.3 min (32 k-points, bands at 10 k-points) to 8.5 min (338 k-points, bands at 45 k-points) on 16 vCPUs (Intel Xeon), summing to 32 min.", "r²SCAN+SOC single point with band energies (32 atoms, 32 k-points, bands at 10 k-points): 22 min on 16 vCPUs (Intel Xeon).", "Together these used 51 vCPU-hours."]}}